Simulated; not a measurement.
{"formula": "C11H19NO5", "space_group": "P2_1", "property": "band gap", "method": {"name": "HSE06, without phonons or spin–orbit coupling, but for the values that name the coupling", "program": "dft", "known_error": "In our tests on crystals of molecules or rare-gas atoms, HSE06's gap was 2 to 4.6 eV narrower than our G₀W₀'s and 3.8 narrower than one measured band gap, though 0.3 above one edge of absorption."}, "notes": ["Coordinates of k are in the reciprocal axes of the conventional cell."], "structure": {"cell": {"a": 6.3, "b": 9.348, "c": 10.006, "beta": 90.84}, "sites": [["C", "2a", 0.0415, 0, 0.4476], ["C", "2a", 0.1291, 0.4182, 0.2761], ["C", "2a", 0.1366, 0.353, 0.0385], ["C", "2a", 0.1881, 0.4768, 0.5128], ["C", "2a", 0.2754, 0.2461, 0.9654], ["C", "2a", 0.2988, 0.6163, 0.4801], ["C", "2a", 0.3075, 0.3953, 0.6212], ["C", "2a", 0.323, 0.133, 0.0718], ["C", "2a", 0.3666, 0.2264, 0.1943], ["C", "2a", 0.3882, 0.7383, 0.1404], ["C", "2a", 0.4058, 0.7822, 0.8011], ["H", "2a", 0.0312, 0.8245, 0.9693], ["H", "2a", 0.0398, 0.054, 0.3506], ["H", "2a", 0.1275, 0.0661, 0.5196], ["H", "2a", 0.1228, 0.8976, 0.4375], ["H", "2a", 0.1605, 0.4613, 0.0008], ["H", "2a", 0.1805, 0.069, 0.0882], ["H", "2a", 0.1977, 0.2024, 0.8757], ["H", "2a", 0.2196, 0.6695, 0.3964], ["H", "2a", 0.2298, 0.293, 0.6408], ["H", "2a", 0.2393, 0.9503, 0.7671], ["H", "2a", 0.2929, 0.6866, 0.5669], ["H", "2a", 0.2759, 0.8128, 0.1847], ["H", "2a", 0.311, 0.4579, 0.7132], ["H", "2a", 0.3007, 0.6646, 0.0747], ["H", "2a", 0.3435, 0.1689, 0.2881], ["H", "2a", 0.4644, 0.5968, 0.455], ["H", "2a", 0.4701, 0.3744, 0.5905], ["H", "2a", 0.4531, 0.0614, 0.0484], ["H", "2a", 0.4668, 0.6766, 0.2195], ["O", "2a", 0.0041, 0.0139, 0.7446], ["O", "2a", 0.2047, 0.38, 0.3963], ["O", "2a", 0.2541, 0.703, 0.8149], ["O", "2a", 0.3919, 0.9201, 0.7735], ["O", "2a", 0.4635, 0.3215, 0.931], ["N", "2a", 0.2098, 0.3394, 0.1778]], "relaxed_in": "r²SCAN+rVV10", "starting_structure": "a measured one from the Crystallography Open Database"}, "values": {"band_gap_eV": 6.37, "gap_type": "direct", "valence_top_at": "zone-boundary point k = (0, 0, 0.5)", "conduction_bottom_at": "zone-boundary point k = (0, 0, 0.5)", "least_direct_gap_eV": 6.37, "band_gap_with_spin_orbit_eV": 6.37}, "ground_state": {"method": "r²SCAN+rVV10", "program": "dft", "energy_above_hull_meV_per_atom": 145, "band_gap_eV": 5.16, "magnetic_order": "none"}, "notes_on_the_results": {"notes": ["The valence bands are as high at the zone-boundary point k = (0.5, 0, 0), to within 0.01 eV.", "Spin–orbit coupling doesn't change the gap in r²SCAN on this structure, and so is taken not to change HSE06's."]}, "run_times": {"this_property": ["HSE06 single point with band energies (72 atoms, 12 k-points, bands at 6 k-points): 22 s on 16 vCPUs (AMD EPYC).", "r²SCAN single point, 2 runs (72 atoms): 12 s (16 k-points) and 24 s (72 k-points) on 16 vCPUs.", "r²SCAN single point with band energies, 3 runs (72 atoms, 16 k-points): from 31 s (bands at 20 k-points) to 59 s (bands at 69 k-points) on 16 vCPUs (Intel Xeon), summing to 2.2 min.", "r²SCAN+SOC single point with band energies (72 atoms, 16 k-points, with a search for the band edges over many further k-points): 2.2 min on 16 vCPUs (AMD EPYC).", "Together these used 87 vCPU-minutes.", "Of these, the runs added for a study of the band edges with spin–orbit coupling (methods run: r²SCAN, r²SCAN+SOC) used 81 vCPU-minutes.", "A calculation may also rest on runs that weren't added for it."]}}